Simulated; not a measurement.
{"formula": "PdTeO4", "space_group": "Pbcn", "property": "refractive index and optical absorption", "method": {"name": "r²SCAN by independent particles, moved to HSE06's gap, without excitons, local fields, phonons or spin–orbit coupling", "program": "dft", "known_error": "We have no test on magnets, and in our tests on 54 other crystals with direct gaps over 1.2 eV, it missed the refractive index measured below the gap by 3% on average."}, "notes": ["Spin–orbit coupling, which is left out, may change the gap and this spectrum.", "The onsets share the error of HSE06's gap. In our one test on a magnet of a 4d or 5d metal HSE06's gap was about 2 eV wider than the measured one, and in 44 magnetic insulators of 3d metals it missed by 0.7 eV on average.", "The remaining notes are on the crystal's structure and ground state.", "r²SCAN can choose the wrong magnetic order, or give one to a crystal that really has none."], "caution": "Some of these results are doubtful; see the notes after them.", "structure": {"cell": {"a": 4.779, "b": 5.655, "c": 10.674}, "sites": [["Pd", "4a", 0, 0, 0], ["Te", "4c", 0, 0.3277, 0.25], ["O", "8d", 0.179, 0.3011, 0.0933], ["O", "8d", 0.243, 0.0648, 0.3207]], "relaxed_in": "r²SCAN", "starting_structure": "a calculated one from the Alexandria database"}, "values": {"refractive_index_at_long_wavelengths": 2.87, "electronic_permittivity": 8.24, "refractive_index_at_589_nm": 2.53, "refractive_index_at_589_nm_by_polarisation": {"along a": 2.96, "along b": 2.26, "along c": 2.37}, "birefringence_at_long_wavelengths": 0.222, "birefringence_at_589_nm": 0.694, "abbe_number": null, "onset_of_direct_absorption_at_1_per_μm_eV": 1.24, "onset_above_band_gap_eV": 0.04, "onset_of_direct_absorption_at_10_per_μm_eV": 1.62, "direct_absorption_at_589_nm_per_μm": 38, "efficiency_of_an_ideal_solar_cell_0.5_μm_thick_by_direct_absorption_percent": 31.3}, "ground_state": {"method": "r²SCAN", "program": "dft", "energy_above_hull_meV_per_atom": 68, "magnetic_order": "antiferromagnetic"}, "notes_on_the_results": {"notes": ["Every transition is moved up by 0.81 eV, which makes the least direct gap 1.24 eV, as in HSE06. The band gap in HSE06 is 1.21 eV, and without phonons nothing is absorbed between the two.", "The transition across r²SCAN's least direct gap, at Γ, is forbidden or nearly so: its Kane energy 2|p|²/m is under 0.01 eV. No transition at that point up to 3.0 eV higher has a mean Kane energy of 1 eV.", "The polarisations' onsets lie close together: their spread, from where one reaches 1 per μm to where all do, is 0.03 eV.", "Up to 8 eV, the mean ε₂, smoothed by 0.1 eV, has peaks of 10 at 1.9 eV and 4.2 at 5.5 eV.", "Light of 589 nm lies above the direct gap, so the index there is the real part of a complex one, which we haven't tested and which can change fast with the wavelength. The mean index doesn't rise from 656 nm to 486, where it is 3.45 and 2.37, so it has no Abbe number.", "Sunlight (AM1.5G) offers 39.6 mA/cm² above the band gap of 1.21 eV, of which a film 500 nm thick on a mirror, with no reflection at its front, absorbs 37.3. With only the radiative loss of a perfect absorber with that gap, a film's efficiency would be 31.3%. That is as uncertain as the absorption near the edge.", "The shift exceeds the gap that it corrects, so the strength of the absorption near the edge is uncertain. Where that absorption is strong, the index is uncertain too, even at long wavelengths. In a magnet one shift for all transitions is crude, and those within an ion's own shell, which colour many such crystals, are missing. If p, d or f levels of Te form a band edge, spin–orbit coupling mixes them, which can brighten a weak or forbidden transition, though not one that parity forbids.", "HSE06 can hold up moments and open a false gap in a compound of a 4d or 5d metal that is really a metal, as many ruthenates and molybdates are.", "The remaining notes are on the crystal's structure and ground state.", "Without a U, the gap in r²SCAN of a compound with moments on an open d shell can be several times too narrow."]}, "run_times": {"this_property": ["HSE06 single point with band energies (24 atoms, 30 k-points, bands at 8 k-points, spin-polarised): 2.4 min on 16 vCPUs (Intel Xeon).", "r²SCAN single point with independent-particle optics (24 atoms, 144 k-points, 72-point k-mesh for the optics, 202 bands, k·p interpolation between the k-points, spin-polarised): 94 s on 16 vCPUs (Intel Xeon).", "r²SCAN single point with independent-particle optics (24 atoms, 144 k-points, 1 k-point for the optics, 48 empty bands, spin-polarised): 73 s on 16 vCPUs (Intel Xeon).", "Together these used 82 vCPU-minutes."]}}